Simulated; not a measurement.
{"formula": "CuAgIn", "space_group": "Pnma", "property": "orbital make-up of the electronic states", "method": {"name": "r²SCAN, with Löwdin's projections of the states", "program": "our DFT code", "known_error": "In our tests on 61 crystals, our DFT code and VASP agreed within 0.05 eV on a centre and 1 point on a share nine times in ten, but another choice of orbitals often changes a share by 10 to 60% of itself, and typically moves a centre by 0.1 eV, or by 0.3 for an early metal's d and 0.7 for a metal's p."}, "notes": ["Our DFT code projects the states on free atoms' orbitals, made orthogonal by Löwdin's method, and our own script averages over energy, so counts and shares are approximate.", "A shell's centre is the mean energy of the middle 80% of its filled states, over all its element's atoms, and its marks are the means around their 10% and 90% points. Its count includes its share of the bonds, so a formally empty shell has one too.", "Energies are from the Fermi level, and states are counted down to −12 eV, or −17 for In 5s and In 5p. A shell may have gaps between its marks, so its centre is a mean and needn't be a level. Weight in a distant band can pull a mark far out, and the centre too.", "Densities of states are of both spins, and are converged to about 5%, except beside narrow peaks and in dips. Those at the Fermi level are averaged over about 0.1 eV, so beside a steep edge they take in its tail.", "The rest of the states lies in shells that aren't named, such as most elements' outer s, or in no orbital, as between the atoms. Most metals' empty p shells aren't projected on, so their neighbours' counts and shares take in part of that weight.", "These states are calculated without spin–orbit coupling, which would split In 5p."], "structure": {"cell": {"a": 5.596, "b": 4.406, "c": 8.225}, "sites": [["Cu", "4c", 0.2192, 0.25, 0.1128], ["Ag", "4c", 0.0307, 0.25, 0.7763], ["In", "4c", 0.2089, 0.25, 0.4345]], "relaxed_in": "r²SCAN", "starting_structure": "a calculated one from the Open Quantum Materials Database"}, "values": {"filled_shells": {"Cu 3d": {"electrons_per_atom": 9.8, "centre_eV": -3.33, "lower_mark_eV": -4.3, "upper_mark_eV": -2.7}, "Ag 4d": {"electrons_per_atom": 9.8, "centre_eV": -5.44, "lower_mark_eV": -6.5, "upper_mark_eV": -3.9}, "In 5s": {"electrons_per_atom": 1.3, "centre_eV": -6.16, "lower_mark_eV": -8.9, "upper_mark_eV": -1.4}, "In 5p": {"electrons_per_atom": 2.6, "centre_eV": -3.6, "lower_mark_eV": -7.2, "upper_mark_eV": -0.7}}, "states_at_the_fermi_level_per_eV_per_atom": 0.22, "mean_states_per_eV_per_atom_in_ranges_from_the_fermi_level": {"−1.5 to 0 eV": 0.27, "−0.3 to 0 eV": 0.23, "0 to 0.3 eV": 0.24, "0 to 1.5 eV": 0.27}, "shares_at_the_fermi_level_percent": {"In 5p": 49, "In 5s": 15, "Cu 3d": 9, "Ag 4d": 7, "the rest": 21}, "states_at_the_fermi_level_per_eV_per_atom_of_its_element": {"Cu 3d": 0.058, "Ag 4d": 0.045, "In 5s": 0.097, "In 5p": 0.33}}, "ground_state": {"method": "r²SCAN", "program": "our DFT code", "energy_above_hull_meV_per_atom": 72, "magnetic_order": "none"}, "notes_on_the_results": {"notes": ["Within 1.5 eV of the Fermi level the density of states, per eV and atom and averaged over about 0.1 eV, is highest (0.35) at the lower end of that range. Within 1.5 eV of the Fermi level it is lowest (0.22) at the Fermi level."]}, "run_times": {"this_property": ["Our DFT code, r²SCAN single point with density of states (12 atoms, 280 k-points, 1,440-point k-mesh for the density of states): 84 s on 16 vCPUs (Intel Xeon)."]}}